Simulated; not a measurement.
{"material": "amorphous Ni₅₄N₂₇Zr₁₉", "nominal_atomic_percent": {"N": 27.0, "Ni": 54.0, "Zr": 19.0}, "how_its_cells_were_made": "The learned potential PET-MAD-S 1.6 cooled 6 melts of about 100 atoms (starting temperature 2800 to 3300 K) at 62 to 74 K/ps, with its pressure corrected to DFT's, to 45% of their starting temperature, and then to 300 K in a few ps. VASP, in r²SCAN at one k-point, without spin, then relaxed each glass's atoms and volume at 0 K. Springs keep nitrogen atoms from pairing while a cell is hot, so a real melt might lose that nitrogen as gas. So fast a quench leaves more disorder than a real glass has, and the composition may really crystallise or unmix.", "caution": "Some of these results are doubtful; see the notes after them.", "cell": "Number 4 of 6. One cell's values scatter about the glass's.", "atoms_in_the_cell": {"N": 28, "Ni": 55, "Zr": 19}, "structure": {"method": "A learned potential's quench, relaxed in r²SCAN by VASP.", "cubic_cell_side_angstrom": 10.613, "positions_angstrom": {"N": [[3.96, 5.61, 2.32], [1.71, 0.59, 9.81], [1.4, 2.36, 6.18], [4.95, 1.45, 9.71], [1.58, 7.94, 8.31], [4.6, 8.05, 7.53], [10.17, 6.07, 8.75], [2.48, 5.86, 6.3], [0.07, 2.95, 10.43], [4.77, 3.82, 6.1], [9.41, 10.45, 6.28], [7.95, 8.0, 8.29], [8.72, 7.16, 4.96], [7.48, 3.97, 4.11], [8.24, 3.29, 8.94], [7.45, 2.33, 6.36], [9.86, 4.55, 6.36], [4.97, 6.76, 4.79], [5.9, 10.34, 5.49], [5.49, 9.76, 1.88], [0.95, 7.46, 3.35], [6.49, 3.25, 0.76], [6.89, 7.07, 2.74], [8.69, 10.21, 3.34], [7.05, 5.67, 6.85], [4.27, 3.07, 3.29], [2.48, 5.45, 9.65], [5.29, 5.06, 9.11]], "Ni": [[2.29, 6.45, 2.45], [3.25, 9.58, 4.17], [7.21, 10.09, 1.08], [3.64, 10.18, 1.99], [6.46, 0.78, 6.89], [7.18, 3.27, 2.43], [7.74, 10.39, 5.07], [1.89, 0.15, 5.64], [1.01, 8.9, 4.49], [3.33, 8.05, 9.18], [9.07, 4.43, 2.94], [10.2, 2.25, 2.71], [5.1, 4.14, 1.8], [1.52, 6.49, 4.76], [2.43, 0.25, 8.04], [4.44, 1.89, 7.95], [1.46, 0.26, 2.88], [1.23, 2.14, 4.39], [5.26, 8.6, 5.43], [0.91, 1.55, 0.79], [0.85, 4.34, 3.51], [10.59, 4.17, 1.21], [0.65, 9.87, 10.61], [0.75, 8.61, 1.98], [2.79, 8.23, 0.91], [8.67, 6.87, 9.65], [3.11, 10.17, 10.35], [3.59, 1.33, 3.73], [3.25, 2.57, 5.95], [1.66, 3.87, 10.11], [1.2, 4.23, 6.04], [1.05, 6.27, 7.5], [7.01, 7.29, 0.85], [0.17, 1.29, 9.08], [3.08, 1.9, 10.05], [8.8, 5.78, 1.04], [5.06, 3.32, 9.88], [9.75, 10.58, 1.8], [7.23, 8.93, 9.68], [10.56, 6.26, 2.4], [6.8, 4.96, 0.04], [9.89, 5.66, 4.78], [4.21, 0.25, 6.02], [7.81, 1.08, 2.88], [8.98, 10.55, 9.96], [5.67, 10.39, 3.67], [0.04, 1.19, 6.62], [1.87, 2.61, 7.92], [5.06, 8.77, 0.29], [9.48, 8.74, 5.65], [10.06, 0.3, 4.37], [8.53, 1.62, 7.99], [9.33, 8.49, 0.54], [8.19, 9.72, 7.58], [6.75, 0.75, 9.44]], "Zr": [[9.08, 2.97, 5.2], [5.4, 1.37, 1.26], [2.81, 8.08, 6.5], [6.09, 6.88, 8.35], [2.53, 3.18, 2.11], [6.96, 5.97, 4.63], [4.93, 9.93, 8.48], [3.73, 5.06, 4.55], [3.41, 4.65, 7.89], [8.93, 6.54, 7.02], [8.58, 2.42, 0.24], [0.92, 6.77, 10.26], [8.68, 8.09, 3.04], [10.16, 3.95, 8.45], [4.91, 7.67, 2.87], [5.87, 2.5, 4.78], [6.6, 3.78, 7.67], [0.17, 9.46, 7.99], [4.11, 6.01, 0.2]]}}, "density": {"method": "The volume that VASP's r²SCAN gave after the learned potential's quench.", "known_error": "Against 31 measured amorphous metals it was 3% high on average, and its root-mean-square error in a change was 9%.", "g_per_cm3": 7.44}, "resistivity": {"method": "Calculated by the Kubo–Greenwood formula, in r²SCAN without spin, by our plane-wave PAW DFT code, at 500 eV on a shifted 3×3×3 mesh. The formula's delta function is broadened to a half-width of 0.1 eV at 1/e of its height. The conductivity is averaged over the axes. The structure is VASP's relaxed one, with no thermal motion, so the temperature enters only by the Fermi function. Spin–orbit coupling, localisation beyond the cell, and a real sample's impurities, voids and surfaces are left out.", "known_error": "It narrowly missed our bar on 93 measured amorphous metals with under 40% of Mn, Fe and Co. It was about 10% low on average, and the root-mean-square error of the logarithm was 26% (32% among films), against 53% for one constant. By a split made afterwards, the 71 that are based on transition metals give 21% against 28%, with 83% of clearly different pairs in the right order, where our bar is 85%. All ten that measure over 300 µΩ cm came out at 0.4 to 0.7 of that. Only one of the 93 held nitrogen, and none was a boride or phosphide of an early transition metal.", "cautions": ["Some of these results are doubtful; see the notes after them."], "at_300_k_microohm_cm": 296.0, "at_other_broadenings_microohm_cm": {"0.05 eV": 343.0, "0.2 eV": 257.0, "0.4 eV": 232.0}, "notes_on_the_results": {"cautions": ["In this cell, the program found no broadening at which the conductivity is level at 300 K.", "The ten checked alloys that were calculated at over 200 µΩ cm came out at 0.5 to 1.4 of their measured values, and mostly too low."]}}, "density_of_states": {"method": "Our sums over the same levels, in r²SCAN without spin, by our plane-wave PAW DFT code, each broadened by exp(−x²/s²) with s = 0.15 eV, and counting both spins.", "known_error": "It wasn't checked against measurements. A measured Sommerfeld coefficient is larger than the bare one, by the electrons' coupling to vibrations and spins.", "at_the_fermi_level_per_ev_and_atom": 0.61}, "notes_on_the_results": {"caution": ["Some or all of this alloy's cells have partly unmixed, into domains about as wide as a cell. So the values can depend on the cell's size, and needn't be a uniform glass's."]}, "run_times": ["r²SCAN ground state and Kubo–Greenwood sums in our DFT code (102 atoms): 182 s on 16 vCPUs (AMD EPYC)."]}